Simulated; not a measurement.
{"step": "OOH* → OH* + O*", "face": "Cu(111)", "about": "Part of a network of reactions for the thermal atomic layer deposition of Cu on itself. The slab was cut from the crystal at rev-vdW-DF2's lattice (a = 3.608 Å), and is 6.2 Å thick, with its lowest 50% of atoms held. In rev-vdW-DF2's tests of this slab with Cl, CO and an adatom, a finer k-mesh than the energies' moved an energy of adsorption by up to 0.02 eV (1.4%), a wider cell (where the site was the same) by 0.03 eV (2.2%), and more held layers by 0.04 eV (3.0%), where the percentages are of those energies' mean size.", "method": "Plane-wave PAW DFT in our DFT code. rev-vdW-DF2 made the structures and vibrations, from starts that learned potentials proposed, and r²SCAN+rVV10, optB88-vdW and RPBE are single points on those structures. optB88-vdW is close kin to rev-vdW-DF2, so their agreement shows little, and RPBE has no dispersion, so it binds large fragments too weakly. A star marks what is adsorbed. Each fragment is alone in its cell on a clean face, where a film that grows is crowded and rough. Energies are electronic, with no zero-point energy unless they say so. The slab is Cu64, with its lowest 32 atoms held, in a cell of 0.90 nm² by 22.5 Å, with a dipole correction. Its k-mesh is 2×2 shifted for structures and 4×4 shifted for energies, which are extrapolated from a Gaussian smearing of 0.2 eV. Each energy had a search for lower electronic states. rev-vdW-DF2's also tested for a magnet, and the other methods have spin only where it found one. Wavenumbers are with the slab held still, so by the reduced mass the stretch of a bond to one of its atoms is too low, by up to about half where that atom is much the lighter. Reactants and products are each at their lowest found, and apart, from runs that aren't among those timed here. Atoms count as bonded within 1.22 times the sum of their covalent radii plus 0.1 Å, and hollows of different stacking aren't told apart.", "search": "The learned potential PET-MAD began 18 scans and 40 guesses with the bonds half made, and refined the lowest, which it also tried at 24 other places. Another learned potential climbed from 32 copies of the lowest tops. DFT tried 1 of the lowest paths, and a lower one may exist. Moves between sites and conformers are taken to be faster than the step. One calculator jumped between all these structures, which is the likely cause of any warning on its trajectory's energy.", "known_errors": ["Against 15 barriers of small molecules on Ru, Rh, Ir and NiAl, derived from measurements (three are those of functionals that match molecular beams, one of them RPBE), the mean absolute error was 0.41 eV (46% of the mean size) in rev-vdW-DF2, 0.50 (55%) in r²SCAN+rVV10, 0.35 (39%) in optB88-vdW and 0.16 (18%) in RPBE. On average rev-vdW-DF2 put the 7 from the gas 0.56 eV (77%) too low, the 5 splittings on the surface 0.29 eV (31%) too low and the 3 recombinations 0.28 eV (22%) too high. In rev-vdW-DF2, 29 differences between them of over 0.2 eV (0.87 on average) were 58% off, and 86% had the right sign. So rev-vdW-DF2 missed our pass mark (0.2 eV and 25%, with differences under 50% off and 85% right in sign). RPBE met it. Trends between faces are barely tested. No measured case had a halogen, a precursor or a large ligand, or was on Mo or a silicide.", "A random 162 steps were searched again on PET-MAD alone, about three times as hard and from another seed. In rev-vdW-DF2 its top was over 0.1 eV lower (about 14% of a typical barrier) in 24, and that much higher in 11. Only 10 of the lower ones were converged saddles that lead to the products, and those were at most 0.5 eV lower.", "As a test of the program alone, VASP made r²SCAN+rVV10 single points on the same structures for 1099 steps of smaller fragments without spin. Its barriers differed from our DFT code's by a mean 0.004 eV (0.6% of their mean size), and by at most 0.03."], "outcome": "The top is a saddle that was converged on DFT's forces, with a negative curvature along its mode. DFT relaxations from its two sides gave the structures before and after it. Those could stop at 0.05 eV/Å, so either may be a shelf and no true minimum.", "top_above_the_reactants_eV": {"rev-vdW-DF2": 0.01, "r²SCAN+rVV10": 0.02, "optB88-vdW": 0.0, "RPBE": 0.02, "range": "0.02 eV, of values near zero (0.02 eV without RPBE)"}, "reaction_energy_eV": {"rev-vdW-DF2": -2.58, "r²SCAN+rVV10": -2.94, "optB88-vdW": -2.58, "RPBE": -2.35, "range": "0.59 eV, 23% of their mean size (0.36 eV without RPBE)", "signs": "agree"}, "rates": {"about": "By transition-state theory, at kT/h over the highest in free energy of the top and the two sides, with no tunnelling, diffusion or count of equivalent paths. Where two fragments meet, a constant is per site, and is to be multiplied by both coverages. The adsorbate's atoms vibrate harmonically on a rigid slab, with imaginary modes and those under 50 cm⁻¹ raised to that, which understates the entropy of what is loosely bound.", "°C": [200, 300, 400], "forward": {"rev-vdW-DF2_zero_point_change_to_the_top_eV": -0.02, "rev-vdW-DF2_prefactor_over_the_top_at_300_°C_per_s": "5.8e+12", "log10_rate_constant_per_s": {"rev-vdW-DF2": [12.9, 12.9, 12.9], "r²SCAN+rVV10": [12.8, 12.8, 12.8], "optB88-vdW": [12.9, 12.9, 12.9], "RPBE": [12.8, 12.8, 12.8], "range": [0.1, 0.1, 0.1], "range_without_RPBE": [0.1, 0.1, 0.1]}}, "backward": {"rev-vdW-DF2_zero_point_change_to_the_top_eV": -0.02, "rev-vdW-DF2_prefactor_over_the_top_at_300_°C_per_s": "2.0e+13", "log10_rate_constant_per_s": {"rev-vdW-DF2": [-14.1, -9.2, -5.9], "r²SCAN+rVV10": [-18.1, -12.6, -8.7], "optB88-vdW": [-14.1, -9.3, -5.9], "RPBE": [-11.8, -7.4, -4.3], "range": [6.3, 5.2, 4.4], "range_without_RPBE": [4.0, 3.4, 2.8]}}}, "in_rev-vdW-DF2": {"apart": {"OOH*": "O to 2 Cu; O to 1 Cu", "OH*": "O to 3 Cu", "O*": "O to 3 Cu"}, "along_the_path": {"before": {"eV_against_the_top_on_the_structures_mesh": 0.0, "parting_O1–O2_Å": 1.57, "bonded": "O to 2 Cu; O to 1 Cu"}, "top": {"eV_against_the_top_on_the_structures_mesh": 0.0, "parting_O1–O2_Å": 1.63, "bonded": "O to 2 Cu; O to 1 Cu"}, "after": {"eV_against_the_top_on_the_structures_mesh": -2.41, "parting_O1–O2_Å": 3.83, "bonded": "O to 3 Cu (×2)"}}, "at_the_top": {"bonds_to_the_slab_Å": {"O1–Cu(s)": [1.96, 1.97], "O2–Cu(s)": [2.08]}, "own_bonds_Å": {"O1–O2": 1.63, "O2–H3": 0.98}, "bader_charge_e": -0.7, "bader_charges_e": {"O1": -0.58, "O2": -0.67, "H3": 0.55}, "work_function_eV": {"clean": 5.02, "with_it": 4.89}, "d_band_centre_of_the_bonded_atoms_when_clean_eV": -2.44, "largest_move_of_a_slab_atom_Å": 0.13, "wavenumbers_cm-1": "197i 131 146 267 301 391 495 1036 3573", "structure_Å": "O1 0.00 0.00 1.48; O2 -1.37 0.70 2.01; H3 -0.97 1.46 2.50; Cu(s) -0.56 -1.21 0.05; Cu(s) 0.76 1.10 0.05; Cu(s) -1.94 1.14 0.06"}}, "run_times": ["a search for a fragment's poses with the learned potential PET-MAD (67 atoms): 192 s on 16 vCPUs (Intel Xeon).", "a search for a step's saddles with the learned potential PET-MAD (67 atoms): 1,378 s on 16 vCPUs (Intel Xeon).", "rev-vdW-DF2 search for a saddle and its ends in our DFT code, with the learned potential PET-MAD choosing the steps (67 atoms): 523 s on 16 vCPUs (AMD EPYC).", "rev-vdW-DF2 relaxation of a slab in our DFT code (64 atoms): 33 s on 16 vCPUs (AMD EPYC).", "rev-vdW-DF2 single point on a slab in our DFT code, with a search for lower electronic states, 3 runs (64 to 67 atoms): 61 to 733 s each on 16 vCPUs (AMD EPYC, Intel Xeon).", "r²SCAN+rVV10 single point on a slab in our DFT code, with a search for lower electronic states, 2 runs (64 to 67 atoms): 156 to 365 s each on 16 vCPUs (AMD EPYC, Intel Xeon).", "optB88-vdW single point on a slab in our DFT code, with a search for lower electronic states, 2 runs (64 to 67 atoms): 51 s each on 16 vCPUs (AMD EPYC).", "RPBE single point on a slab in our DFT code, with a search for lower electronic states, 2 runs (64 to 67 atoms): 42 to 90 s each on 16 vCPUs (AMD EPYC, Intel Xeon).", "searches for saddles and their ends with a learned potential, and not DFT (67 atoms): 32 s on one shared H100.", "rev-vdW-DF2 force constants of an adsorbate by finite differences in our DFT code (67 atoms): 283 s on 16 vCPUs (Intel Xeon)."]}